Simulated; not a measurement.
{"formula": "BaCaReN3", "space_group": "P6_3/mmc", "property": "band gap", "method": {"name": "HSE06, without phonons or spin–orbit coupling, but for the values that name the coupling", "program": "dft", "known_error": "In our tests on 150 semiconductors to which it gave 1 to 4 eV, HSE06 missed the measured gap by 0.3 eV on average, and was up to about 1 eV too narrow in ionic ones."}, "notes": ["The change that spin–orbit coupling makes to the gap is from HSE06 made self-consistent with it."], "values": {"band_gap_eV": 3.31, "gap_type": "indirect", "valence_top_at": "H", "conduction_bottom_at": "K", "least_direct_gap_eV": 3.61, "least_direct_gap_at": "Γ", "band_gap_with_spin_orbit_eV": 3.32, "least_direct_gap_with_spin_orbit_eV": 3.55}, "structure": {"cell": {"a": 6.24, "c": 6.808}, "sites": [["Ba", "2c", "1/3", "2/3", 0.25], ["Ca", "2a", 0, 0, 0], ["Re", "2d", "1/3", "2/3", 0.75], ["N", "6h", 0.832, 0.664, 0.25]], "relaxed_in": "r²SCAN", "starting_structure": "a calculated one from the Alexandria database"}, "ground_state": {"method": "r²SCAN", "program": "dft", "energy_above_hull_meV_per_atom": 0, "band_gap_eV": 2.5, "band_gap_with_spin_orbit_eV": 2.5, "magnetic_order": "none"}, "run_times": {"this_property": ["HSE06 single point with band energies, 2 runs (12 atoms): 8 s (3×3×3 k-mesh, bands at 1 k-point) and 11 s (4×4×4 k-mesh, bands at 3 k-points) on 16 vCPUs (AMD EPYC).", "HSE06+SOC single point with band energies (12 atoms, 3×3×3 k-mesh, bands at 1 k-point): 36 s on 16 vCPUs (AMD EPYC).", "Together these used 15 vCPU-minutes."]}}